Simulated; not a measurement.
{"formula": "Mg14NiZn", "space_group": "Amm2", "property": "optical response and colour of a metal", "method": {"name": "r²SCAN", "program": "dft", "known_error": "In our tests on 21 metals, its reflectance near 633 nm missed the measured one by 4 percentage points in the median, but by 19 to 28 in copper, TiN and AuAl₂, and in an earlier test by 38 in VN."}, "notes": ["The spectrum is that of independent particles, without local fields or spin–orbit coupling. The free electrons' damping isn't calculated, but taken as 0.1 eV. The transitions between bands are smeared by 0.1 eV, and their lifetimes, which would smooth peaks and dips, are left out.", "A reflectance is a flat surface's at normal incidence, and the colour is that of its mirror reflection in daylight. They and ε are means over polarisations. The film is free-standing and has that mean ε, and the sunlight is AM1.5G. The sphere is far smaller than the wavelength, and a value for a range is a mean over photon energy.", "The lowest plasmon is taken as the first energy at which ε₁ rises through zero with an ε₂ under 2, or under 5 if that zero is sharp. The strongest peak of energy loss can lie far higher. Over 8 eV ε₁ often grazes zero, so the plasmon can be many eV wide, and another zero could have counted. Its energy hasn't been tested against measurement."], "values": {"unscreened_plasma_energy_of_free_electrons_eV": 5.37, "least_unscreened_plasma_energy_over_polarisations_eV": 5.2, "polarisation_of_plasmon_and_onset": "none, as they are those of the mean ε", "lowest_plasmon_eV": 11.24, "interband_onset_eV": null, "reflectance_percent": {"450 nm": 87, "550 nm": 86, "633 nm": 85, "650 nm": 85}, "permittivity_at_633_nm": {"ε1": -33, "ε2": 18}, "interband_ε2": {"0.5 eV": 82, "0.75 eV": 69, "1 eV": 88, "1.25 eV": 65, "1.5 eV": 42, "2 eV": 17, "3 eV": 3.8, "5 eV": 0.87}, "plasmonic_quality_−ε1/ε2_at_633_nm": 1.8, "colour_CIELAB": {"L*": 94, "a*": 0, "b*": -1, "C*": 1}, "sunlight_absorbed_by_an_opaque_piece_percent": 16, "daylight_through_a_10_nm_film_percent": 18, "width_of_hyperbolic_range_eV": 0.0, "absorption_of_a_small_sphere_in_water_um2_per_um3": {"400 to 700 nm": 5.8, "700 to 1350 nm": 1.7}, "mean_interband_ε2_from_800_to_2500_nm": 68}, "structure": {"cell": {"a": 9.838, "b": 6.303, "c": 10.673}, "sites": [["Mg", "2a", 0, 0, 0], ["Mg", "2a", 0, 0, 0.4994], ["Mg", "4c", 0.2489, 0, 0.6706], ["Mg", "4c", 0.2545, 0, 0.1691], ["Mg", "4d", 0, 0.2487, 0.2547], ["Mg", "4e", 0.5, 0.2474, 0.2292], ["Mg", "8f", 0.2809, 0.243, 0.9271], ["Ni", "2b", 0.5, 0, 0.0148], ["Zn", "2b", 0.5, 0, 0.5022]], "relaxed_in": "r²SCAN", "starting_structure": "a calculated one from the Alexandria database"}, "ground_state": {"method": "r²SCAN", "program": "dft", "energy_above_hull_meV_per_atom": 70, "magnetic_order": "none"}, "notes_on_the_results": {"notes": ["The free electrons' plasma energy is 5.37 eV (5.6 along a, 5.2 along b and 5.4 along c). With the transitions between bands, the lowest plasmon lies at 11.24 eV, where the mean ε₁ rises through zero and ε₂, with the free electrons' part, is 0.16.", "Up to 8 eV, the mean ε₂ of the transitions between bands has a local peak of 88 at 1.0 eV. It is already over 1 at 0.3 eV, the lowest energy that is looked at, so no onset is given. But it falls under 1 higher up. Counting only energies below 5 eV, it stays there longest from 4.79 eV, and that stretch lasts up to 21 eV, as far as is looked. A clear window, in which it stays under 1 just above the plasmon, is looked for only where the plasmon lies under 5 eV.", "The absorption of a small sphere of it in water has no strong, clear peak between 0.5 and 5 eV, but rises to 349 μm² per μm³ by 5 eV. The sphere's plasmon needs ε₁ near −3.5 and a small ε₂."]}, "run_times": {"this_property": ["r²SCAN single point with independent-particle optics (16 atoms, 180 k-points, 189 bands, k·p interpolation between the k-points): 2.5 min on 4 vCPUs (AMD EPYC)."]}}